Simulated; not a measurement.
{"formula": "Na6TlSb4", "space_group": "C2/c", "property": "optical response and colour of a metal", "method": {"name": "r²SCAN+rVV10", "program": "dft", "known_error": "In our tests on 21 metals, its reflectance near 633 nm missed the measured one by 4 percentage points in the median, but by 19 to 28 in copper, TiN and AuAl₂, and in an earlier test by 38 in VN."}, "notes": ["The spectrum is that of independent particles, without local fields or spin–orbit coupling. The free electrons' damping isn't calculated, but taken as 0.1 eV. The transitions between bands are smeared by 0.1 eV, and their lifetimes, which would smooth peaks and dips, are left out.", "A reflectance is a flat surface's at normal incidence, and the colour is that of its mirror reflection in daylight. They and ε are means over polarisations. The film is free-standing and has that mean ε, and the sunlight is AM1.5G. The sphere is far smaller than the wavelength, and a value for a range is a mean over photon energy."], "caution": "The crystal's structure or ground state is in some doubt; see the notes after the results.", "values": {"unscreened_plasma_energy_of_free_electrons_eV": null, "polarisation_of_plasmon_and_onset": "none, as they are those of the mean ε", "lowest_plasmon_eV": null, "interband_onset_eV": null, "reflectance_percent": {"450 nm": 41, "550 nm": 41, "633 nm": 41, "650 nm": 42}, "permittivity_at_633_nm": {"ε1": 4.2, "ε2": 13}, "interband_ε2": {"0.5 eV": 25, "0.75 eV": 18, "1 eV": 14, "1.25 eV": 13, "1.5 eV": 16, "2 eV": 12, "3 eV": 9.8, "5 eV": 6.3}, "colour_CIELAB": {"L*": 70, "a*": 0, "b*": 0, "C*": 1}, "sunlight_absorbed_by_an_opaque_piece_percent": 57, "daylight_through_a_10_nm_film_percent": 35, "width_of_hyperbolic_range_eV": 0.0, "absorption_of_a_small_sphere_in_water_um2_per_um3": {"400 to 700 nm": 18, "700 to 1350 nm": 5.9}, "mean_interband_ε2_from_800_to_2500_nm": 16}, "structure": {"cell": {"a": 14.646, "b": 10.596, "c": 17.663, "beta": 113.22}, "sites": [["Na", "8f", 0.0219, 0.1199, 0.0679], ["Na", "8f", 0.077, 0.3522, 0.5973], ["Na", "8f", 0.1101, 0.3648, 0.2308], ["Na", "8f", 0.1191, 0.1146, 0.7437], ["Na", "8f", 0.1905, 0.3344, 0.0491], ["Na", "8f", 0.1929, 0.1268, 0.4003], ["Tl", "8f", 0.0856, 0.3698, 0.8288], ["Sb", "8f", 0.0851, 0.1322, 0.915], ["Sb", "8f", 0.1031, 0.3929, 0.4296], ["Sb", "8f", 0.2078, 0.0929, 0.5965], ["Sb", "8f", 0.2385, 0.117, 0.2206]], "relaxed_in": "r²SCAN+rVV10", "starting_structure": "a measured one from the Crystallography Open Database"}, "ground_state": {"method": "r²SCAN+rVV10", "program": "dft", "energy_above_hull_meV_per_atom": 61, "magnetic_order": "none"}, "notes_on_the_results": {"notes": ["In this method it is a semimetal, whose few free carriers depend on how the Fermi level is smeared. Their plasma energy comes out about 0.7 eV (0.9 perpendicular to the ab plane, 0.8 along b and 0.4 along a), which is too rough to count as a value, and the plasmon gets none either.", "Up to 8 eV, the mean ε₂ of the transitions between bands has a local peak of 17 at 1.6 eV. It is already over 1 at 0.3 eV, the lowest energy that is looked at, so no onset is given.", "At 633 nm, by axis, ε is 1.8 + 12i along b, 3.7 + 9.3i perpendicular to the ab plane and 7.1 + 16i along a. Depending on the polarisation, the reflectance runs from 33 to 47%, a contrast of 13 points by the unrounded values.", "The absorption of a small sphere of it in water has no strong, clear peak between 0.5 and 5 eV, but rises to 83 μm² per μm³ by 5 eV. The sphere's plasmon needs ε₁ near −3.5 and a small ε₂.", "From 3.47 eV to 4.47 eV, ε₁ is negative for one polarisation and positive for another, and that is the widest of several such stretches. But to count as hyperbolic it has to be larger in size than ε₂ in both, and no such range is 0.05 eV wide. Within that stretch it comes nearest at 4.09 eV, where ε is −1.2 + 9.1i at 19° from c and 1.1 + 8.3i at 42° from a.", "The remaining notes are on the crystal's structure and ground state.", "The crystal's relaxation moved far from the starting structure.", "The ground state's bands, in r²SCAN+rVV10, touch or overlap only slightly, and that functional can close a real gap."]}, "run_times": {"this_property": ["r²SCAN+rVV10 single point with independent-particle optics (44 atoms, 50 k-points, 593 bands, k·p interpolation between the k-points): 4.4 min on 16 vCPUs (Intel Xeon)."]}}